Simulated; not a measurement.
{"formula": "Tl2GaVCl6", "space_group": "P-1", "property": "magnetic ground state among collinear orders", "method": {"name": "r²SCAN+U+rVV10 (U = 1 eV on V)", "program": "dft", "known_error": "On oxides and halides with a U in our tests, it told rightly whether a magnet has a net moment or is an antiferromagnet in 158 of 184, missed measured ordered moments by 0.3 μB on average, and gave an order to 10 of 11 that really have none. Its competing phases and elements may have used any of our builds. Put on one zero, their energies agreed within 0.13 meV per atom in nine of ten, but about one magnetic run in fifty ended in another state."}, "notes": ["The moments are spins alone, and a site's is that within a sphere whose radius is about 0.4 of its atom's shortest bond.", "The values with spin–orbit coupling rest on a further run, with no atom moved and the spins started along c. All the others leave it out.", "The crystal's structure is within 0.1 Å of space group R-3.", "In our tests on five chlorides and bromides, the gap in r²SCAN with a U was up to 1.5 eV too narrow.", "With a U, an order of the d orbitals can distort a crystal far more than it really does."], "caution": "Some of these results are doubtful; see the notes after them.", "values": {"magnetic_order": "antiferromagnetic", "kind_of_order_is_decided_in_this_method": true, "net_moment_μB_per_formula_unit": 0.0, "site_moments_μB": {"V": [1.76, -1.76]}, "with_spin_orbit": {"sizes_of_spin_moments_μB": {"V": 1.76}}, "without_it_on_the_same_k_points": {"sizes_of_spin_moments_μB": {"V": 1.76}}, "list_of_orders": [{"order": "the ground state's order (spins opposed in none of the V–V pairs at 6.93 Å, half at 6.98 Å and none at 7.48 Å)", "energy_meV_per_magnetic_atom": -1.2}, {"order": "spins opposed in none of the V–V pairs at 6.93 Å, half at 6.98 Å and all at 7.48 Å", "energy_meV_per_magnetic_atom": -1.0}, {"order": "spins opposed in all of the V–V pairs at 6.93 Å, all at 6.98 Å and none at 7.48 Å", "energy_meV_per_magnetic_atom": -0.9}, {"order": "spins opposed in all of the V–V pairs at 6.93 Å, none at 6.98 Å and all at 7.48 Å", "energy_meV_per_magnetic_atom": -0.8}, {"order": "parallel spins", "energy_meV_per_magnetic_atom": 0}]}, "structure": {"cell": {"a": 6.926, "b": 6.973, "c": 6.982, "alpha": 65.05, "beta": 65.43, "gamma": 65.09}, "sites": [["Tl", "2i", 0.249, 0.2499, 0.2524], ["Ga", "1a", 0, 0, 0], ["V", "1h", 0.5, 0.5, 0.5], ["Cl", "2i", 0.1972, 0.3453, 0.6993], ["Cl", "2i", 0.2924, 0.8025, 0.6539], ["Cl", "2i", 0.3499, 0.7048, 0.1944]], "relaxed_in": "r²SCAN+U+rVV10 (U = 1 eV on V)", "starting_structure": "a calculated one from the Alexandria database"}, "ground_state": {"method": "r²SCAN+U+rVV10", "program": "dft", "energy_above_hull_meV_per_atom": 128}, "notes_on_the_results": {"notes": ["By their coarse meshes of k-points, the list's energies can be several meV off.", "The crystal's relaxation began in space group R-3 with 10 atoms in the primitive cell, and didn't keep that symmetry.", "Spins are parallel out to 6.93 Å, and opposed in half of the V–V pairs at 6.98 Å and in none at 7.48 Å. The spins form alternating (001) layers, 6.1 Å apart. With its spins parallel, the net moment is 2.00 μB per formula unit, which counts the spin outside the spheres too.", "This is the lowest state found from nine collinear starts. The list's distances and energies, per V, are from rougher runs with fewer k-points, on the structure relaxed from parallel spins. With the full k-points, and relaxed only where that promised a gain, this state lies 1.1 meV per V below parallel spins. Relaxing this order promised next to no gain, so its structure is the one to which the parallel start relaxed. The list leaves out further states, from −0.8 up.", "The electrons with a U may settle in several states, and this is the lowest that a search found in this cell. The orbitals with a U have less symmetry than the starting structure, and the atoms were free to follow. A run that starts from free atoms' orbitals, with high parallel spins, ends instead in a metal. That lies 34 meV per atom above the lowest state that a search of the orbitals finds, with both on a starting guess that a learned potential had relaxed and DFT hadn't."]}}